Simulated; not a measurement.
{"formula": "Ir2CrGe", "space_group": "I4/mmm", "property": "Bader charges", "method": {"name": "r²SCAN, with Bader's analysis of the density", "program": "our DFT code", "known_error": "In our tests on over 100 crystals, our DFT code's and VASP's mean charges of an element differed by 0.01 e in the median, and by about 0.3 e at most, in perchlorates, where our DFT code's match a calculation with all the electrons."}, "notes": ["A Bader charge is not an oxidation state: in a salt it's usually smaller, and in an alloy it also counts how the atoms share the space.", "Our own script averages the atoms' charges, and gives any maximum of the density on a bond between two like atoms of a non-metal or metalloid to those atoms.", "Electrons between the atoms, as in an electride, count as an atom's unless the density has a maximum there.", "The values leave out spin–orbit coupling.", "The remaining notes are on the crystal's structure and ground state.", "r²SCAN puts the magnetic metals Cr, Fe and Co too low in energy beside many of their compounds, so one that has been made can seem unstable, most of all where that element is among its competing phases.", "r²SCAN can give a metal moments that are too large, or that the real one lacks, and can choose the wrong order."], "values": {"mean_charges_e": {"Ir": -0.78, "Cr": 1.08, "Ge": 0.49}, "mean_basin_volumes_Å3": {"Ir": 17.2, "Cr": 9.1, "Ge": 11.8}}, "structure": {"cell": {"a": 3.943, "c": 7.12}, "sites": [["Ir", "4d", 0, 0.5, 0.25], ["Cr", "2a", 0, 0, 0], ["Ge", "2b", 0, 0, 0.5]], "relaxed_in": "r²SCAN", "starting_structure": "a calculated one from the Alexandria database"}, "ground_state": {"method": "r²SCAN", "program": "our DFT code", "energy_above_hull_meV_per_atom": 12, "magnetic_order": "antiferromagnetic"}, "run_times": {"this_property": ["Our DFT code, r²SCAN single point with Bader charges (8 atoms, 810 k-points, spin-polarised): 39 s on 4 vCPUs (AMD EPYC)."]}}